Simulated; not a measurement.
{"formula": "C9H14Cl4", "space_group": "P-1", "property": "electric field gradients and quadrupole couplings", "method": {"name": "r²SCAN+rVV10", "program": "dft", "known_error": "In our tests on 74 crystals, 83 quadrupole couplings of various elements lay typically 10% from the measured ones, and within 25% four times in five, though small ones can be far off."}, "notes": ["The gradients are for atoms at rest. Vzz is the tensor's principal value of largest size. A coupling is the size of eQVzz/h, for the isotope's tabulated quadrupole moment Q (Stone, IAEA, INDC(NDS)-0833, 2021). A site's number counts its element's sites in the structure's order.", "Our tests had no ²H. Where water or a CH₃, NH₃ or NH₄ group turns, a measured coupling is an average, and can be far smaller.", "The remaining notes are on the crystal's structure and ground state.", "In a crystal of molecules, the gap in r²SCAN+rVV10 was typically 35 to 45% narrower than by G₀W₀ in our tests."], "caution": "Some of these results are doubtful; see the notes after them.", "values": {"sites": {"C1": {"Vzz_1e21_V_per_m2": -0.62, "asymmetry": 0.96}, "C2": {"Vzz_1e21_V_per_m2": 1.06, "asymmetry": 0.57}, "C3": {"Vzz_1e21_V_per_m2": -0.66, "asymmetry": 0.95}, "C4": {"Vzz_1e21_V_per_m2": 1.79, "asymmetry": 0.3}, "C5": {"Vzz_1e21_V_per_m2": -3.59, "asymmetry": 0.05}, "C6": {"Vzz_1e21_V_per_m2": 0.87, "asymmetry": 0.96}, "C7": {"Vzz_1e21_V_per_m2": -0.78, "asymmetry": 0.94}, "C8": {"Vzz_1e21_V_per_m2": 1.05, "asymmetry": 0.6}, "C9": {"Vzz_1e21_V_per_m2": 5.0, "asymmetry": 0.09}, "H1": {"Vzz_1e21_V_per_m2": 2.7, "asymmetry": 0.06, "isotope": "2H", "quadrupole_coupling_size_MHz": 0.186, "highest_NQR_line_MHz": 0.143}, "H2": {"Vzz_1e21_V_per_m2": 2.76, "asymmetry": 0.03, "isotope": "2H", "quadrupole_coupling_size_MHz": 0.191, "highest_NQR_line_MHz": 0.145}, "H3": {"Vzz_1e21_V_per_m2": 2.75, "asymmetry": 0.03, "isotope": "2H", "quadrupole_coupling_size_MHz": 0.19, "highest_NQR_line_MHz": 0.144}, "H4": {"Vzz_1e21_V_per_m2": 2.73, "asymmetry": 0.04, "isotope": "2H", "quadrupole_coupling_size_MHz": 0.189, "highest_NQR_line_MHz": 0.144}, "H5": {"Vzz_1e21_V_per_m2": 2.74, "asymmetry": 0.04, "isotope": "2H", "quadrupole_coupling_size_MHz": 0.189, "highest_NQR_line_MHz": 0.143}, "H6": {"Vzz_1e21_V_per_m2": 2.71, "asymmetry": 0.03, "isotope": "2H", "quadrupole_coupling_size_MHz": 0.187, "highest_NQR_line_MHz": 0.142}, "H7": {"Vzz_1e21_V_per_m2": 2.72, "asymmetry": 0.04, "isotope": "2H", "quadrupole_coupling_size_MHz": 0.188, "highest_NQR_line_MHz": 0.143}, "H8": {"Vzz_1e21_V_per_m2": 2.69, "asymmetry": 0.04, "isotope": "2H", "quadrupole_coupling_size_MHz": 0.186, "highest_NQR_line_MHz": 0.142}, "H9": {"Vzz_1e21_V_per_m2": 2.63, "asymmetry": 0.04, "isotope": "2H", "quadrupole_coupling_size_MHz": 0.182, "highest_NQR_line_MHz": 0.138}, "H10": {"Vzz_1e21_V_per_m2": 2.67, "asymmetry": 0.04, "isotope": "2H", "quadrupole_coupling_size_MHz": 0.185, "highest_NQR_line_MHz": 0.14}, "H11": {"Vzz_1e21_V_per_m2": 2.76, "asymmetry": 0.02, "isotope": "2H", "quadrupole_coupling_size_MHz": 0.19, "highest_NQR_line_MHz": 0.144}, "H12": {"Vzz_1e21_V_per_m2": 2.76, "asymmetry": 0.01, "isotope": "2H", "quadrupole_coupling_size_MHz": 0.19, "highest_NQR_line_MHz": 0.143}, "H13": {"Vzz_1e21_V_per_m2": 2.76, "asymmetry": 0.05, "isotope": "2H", "quadrupole_coupling_size_MHz": 0.19, "highest_NQR_line_MHz": 0.145}, "H14": {"Vzz_1e21_V_per_m2": 2.73, "asymmetry": 0.03, "isotope": "2H", "quadrupole_coupling_size_MHz": 0.189, "highest_NQR_line_MHz": 0.143}, "Cl1": {"Vzz_1e21_V_per_m2": 37.7, "asymmetry": 0.01, "Vzz_axis": "towards a neighbouring C", "isotope": "35Cl", "quadrupole_coupling_size_MHz": 74.5, "highest_NQR_line_MHz": 37.3}, "Cl2": {"Vzz_1e21_V_per_m2": 38.5, "asymmetry": 0.03, "Vzz_axis": "towards a neighbouring C", "isotope": "35Cl", "quadrupole_coupling_size_MHz": 76.1, "highest_NQR_line_MHz": 38.0}, "Cl3": {"Vzz_1e21_V_per_m2": 32.3, "asymmetry": 0.01, "Vzz_axis": "towards a neighbouring C", "isotope": "35Cl", "quadrupole_coupling_size_MHz": 63.9, "highest_NQR_line_MHz": 31.9}, "Cl4": {"Vzz_1e21_V_per_m2": 37.8, "asymmetry": 0.03, "Vzz_axis": "towards a neighbouring C", "isotope": "35Cl", "quadrupole_coupling_size_MHz": 74.8, "highest_NQR_line_MHz": 37.4}}}, "structure": {"cell": {"a": 7.272, "b": 8.719, "c": 9.149, "alpha": 88.54, "beta": 77.6, "gamma": 72.06}, "sites": [["C", "2i", 0.0472, 0.3575, 0.1704], ["C", "2i", 0.0773, 0.4826, 0.2694], ["C", "2i", 0.1322, 0.1785, 0.1984], ["C", "2i", 0.294, 0.4827, 0.2464], ["C", "2i", 0.3062, 0.655, 0.2313], ["C", "2i", 0.3587, 0.1112, 0.1736], ["C", "2i", 0.3593, 0.2432, 0.4245], ["C", "2i", 0.4003, 0.3978, 0.3685], ["C", "2i", 0.4337, 0.0967, 0.3175], ["H", "2i", 0.0148, 0.3988, 0.7555], ["H", "2i", 0.02, 0.4664, 0.3874], ["H", "2i", 0.0629, 0.152, 0.3107], ["H", "2i", 0.0851, 0.1116, 0.1218], ["H", "2i", 0.1125, 0.6164, 0.8182], ["H", "2i", 0.1056, 0.3778, 0.0532], ["H", "2i", 0.2005, 0.2641, 0.4659], ["H", "2i", 0.3553, 0.4819, 0.4658], ["H", "2i", 0.3761, 0.4249, 0.1368], ["H", "2i", 0.3987, -0.0033, 0.379], ["H", "2i", 0.4091, -0.0095, 0.1206], ["H", "2i", 0.4289, 0.1839, 0.0955], ["H", "2i", 0.4236, 0.2105, 0.5226], ["H", "2i", 0.4401, 0.6273, 0.6709], ["Cl", "2i", 0.168, 0.7798, 0.3959], ["Cl", "2i", 0.2137, 0.746, 0.0734], ["Cl", "2i", 0.2947, 0.9702, 0.7314], ["Cl", "2i", 0.4419, 0.3435, 0.7978]], "relaxed_in": "r²SCAN+rVV10", "starting_structure": "a measured one from the Crystallography Open Database"}, "ground_state": {"method": "r²SCAN+rVV10", "program": "dft", "energy_above_hull_meV_per_atom": 100, "magnetic_order": "none"}, "notes_on_the_results": {"notes": ["By Löwdin's projections, Cl1's p orbital along the axis of Vzz holds 1.25 electrons, and the two across it 1.94 each on average; Cl2's p orbital along the axis of Vzz holds 1.24 electrons, and the two across it 1.94 each on average; Cl4's p orbital along the axis of Vzz holds 1.25 electrons, and the two across it 1.94 each on average. These counts move charge from anions to cations, so they compare only between sites with like neighbours, and to about 0.03 electron. In our tests such counts followed large changes of a gradient, but not always those of about 10%.", "Where the asymmetry is near 1, Vzz's sign and axis say little.", "The remaining notes are on the crystal's structure and ground state.", "Its volume ends 5% smaller than in the measured structure from which it began. The calculation leaves out thermal and zero-point expansion."]}, "run_times": {"this_property": ["r²SCAN+rVV10 single point with electric field gradients (54 atoms, 80 k-points): 19 s on 16 vCPUs (AMD EPYC).", "r²SCAN+rVV10 single point (54 atoms, 80 k-points): 36 s on 16 vCPUs (AMD EPYC).", "Together these used 15 vCPU-minutes."]}}